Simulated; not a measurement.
{"formula": "Sr4Bi2O9", "space_group": "P2_1/c", "property": "point defect", "of": {"defect": "interstitial Bi"}, "method": {"name": "r²SCAN supercell at one k-point, searched from several starting structures in PBEsol, corrected for its size, and set against HSE06's band edges", "program": "VASP 6.6.1, with our DFT code for the band edges and the permittivity, and pydefect 0.10.1 for the correction"}, "notes": ["Charges from +3 to +1 were calculated, in a supercell of 120 atoms whose images lie 10.4 Å apart. There, at one mean-value k-point, away from Γ, VASP relaxed twelve defect structures with PBEsol, and then, with r²SCAN, the best at each charge that the defect held. A relaxation stops, often at its first step in the second functional, once it is predicted to gain under 4 meV more in the first or 8 meV in the second, and that gain is counted. One that runs out of steps may have up to 50 meV left. The size correction (after Kumagai and Oba) uses a static permittivity of 16 to 25 by axis.", "Only its likeliest places were calculated, so a lower one may have been missed. Only the nearest neighbours are listed, so longer bonds may be left out.", "The remaining notes are on the crystal's structure and ground state.", "The gap in r²SCAN is typically 20 to 30% too narrow, by our tests."], "caution": "Some of these results are doubtful; see the notes after them.", "values": {"host_band_gap_eV": 2.36, "stable_charges": [3, 1], "further_charges_may_be_stable": true, "transition_levels": [{"charges": "+3/+1", "above_valence_band_eV": 1.61, "below_conduction_band_eV": 0.75}], "formation_energy_with_fermi_level_at_valence_band_top_eV": {"+3": -1.69, "+1": 1.52}, "formation_energy_with_fermi_level_in_mid_gap_eV": 1.85, "growth_for_these_energies": {"chemical_potentials_from_elements_at_0_K_eV": {"Bi": -2.15}, "in_equilibrium_with": ["solid Sr₆Bi₂O₁₁ (structure by analogy)", "solid Sr₂Bi₂O₅ from the Materials Project"]}}, "structure": {"cell": {"a": 8.45, "b": 6.124, "c": 19.716, "beta": 114.96}, "sites": [["Sr", "4e", 0.0718, 0.0525, 0.8293], ["Sr", "4e", 0.1592, 0.001, 0.6673], ["Sr", "4e", 0.2499, 0.5528, 0.0097], ["Sr", "4e", 0.4177, 0.0477, 0.1667], ["Bi", "2a", 0, 0, 0], ["Bi", "2b", 0.5, 0, 0], ["Bi", "4e", 0.3303, 0.5069, 0.8376], ["O", "4e", 0.0912, 0.2107, 0.5548], ["O", "4e", 0.143, 0.6637, 0.5986], ["O", "4e", 0.1518, 0.0513, 0.3792], ["O", "4e", 0.194, 0.1896, 0.2462], ["O", "4e", 0.2166, 0.7133, 0.2788], ["O", "4e", 0.2256, 0.5388, 0.4666], ["O", "4e", 0.4623, 0.0336, 0.6907], ["O", "4e", 0.4697, 0.2046, 0.9065], ["O", "4e", 0.4967, 0.7176, 0.9353]], "relaxed_in": "r²SCAN", "starting_structure": "a guess, made by putting other elements into another crystal's structure, and relaxing or resizing it with learned potentials"}, "ground_state": {"method": "r²SCAN", "program": "our DFT code", "energy_above_hull_meV_per_atom": 0, "magnetic_order": "none"}, "notes_on_the_results": {"notes": ["Aligned by the mean electrostatic potential, HSE06's valence-band top lies 0.78 eV below r²SCAN's, and its conduction-band bottom 0.15 eV above r²SCAN's, whose gap is 1.43 eV with the supercell's settings. These values leave out spin–orbit coupling, which widens the ground state's gap by 0.03 eV. Unless it is said below, a deep level stays put while those edges move, so its depth changes by that edge's shift.", "The level (+3/+1) is where those two charges cross, but the charge +2 may be stable between them, since the search for a trapped electron found only one that has at most a quarter of its orbital on any one atom, and whose depth this method can't give. Such a carrier can still be a small polaron that one atom shares with its neighbours. By r²SCAN or r²SCAN+rVV10, with the self-interaction taken out, most that we examined had over two thirds of their orbital on seven atoms. The charge of +1 may not be stable at all, since the state at a charge of +2 may lie lower. It isn't known whether the defect can turn negative.", "At a charge of +3, it has 5 O at 2.16 to 2.52 Å, and one Sr atom has moved 1.1 Å away from it. At a charge of +1, it has 5 O at 2.13 to 2.45 Å, and one Sr atom has moved 1.2 Å away from it.", "By these energies the crystal can't form from O₂ at 1000 K and 1 bar (−1.10 eV for O), so the growth that needs the least of that gas is taken, whether or not it is the best. From its element at 0 K, whatever else that would form, it costs 2.15 eV less.", "The search stops at a charge of +3, though the defect has more electrons to lose. So a level may be missing, and the formation energy too high where the Fermi level is low.", "These further numbers aren't settled. A state at a charge of +2 isn't counted, since a carrier might trap itself more deeply. If it is counted, then by r²SCAN's own states, at +3, +2 and +1, the metastable (+3/+2) lies 0.66 eV below the conduction-band bottom. At a charge of +2 the search for a trapped electron found one that is bound by 0.83 eV, but only 17% of it lies on its leading atom. The distortion that traps the electron costs 0.64 eV, so that its light would peak at 0.90 eV. With a calculated band mass of 0.87 free-electron masses, a hydrogen-like model would bind the electron at a charge of 0 by roughly 0.033 eV.", "No charge more negative than +1 was calculated. The defect may rearrange again to take more carriers, so which of those are stable isn't known.", "These numbers aren't settled, and are only for information. With the Fermi level at the valence-band top, the formation energy came out at 3.85 eV or less at a charge of 0. A bound isn't a run's energy, but that of the next charge with a weakly bound carrier added.", "With the Fermi level less than 0.56 eV above the valence-band top its energy is below zero, so it would form until it had pushed the Fermi level back."], "on_the_method": {"known_error": "This sort of defect wasn't checked systematically, but donors' levels deeper than 0.1 eV were 0.4 eV from measured ones on average, and anion vacancies' 0.6 eV; formation energies were 0.5 eV off for Schottky and Frenkel pairs, nearly all in halides, and a like calculation of neutral oxygen vacancies was 0.8 eV off."}}, "run_times": {"this_property": ["Our DFT code, r²SCAN single point (60 atoms, 12 k-points): 12 s on 16 vCPUs (Intel Xeon).", "Our DFT code, HSE06 single point with band energies (60 atoms, 8 k-points, bands at 3 k-points): 4.8 min on 32 vCPUs (Intel Xeon).", "Our DFT code, r²SCAN single point with band energies (60 atoms, 30 k-points, bands at 4 k-points): 33 s on 16 vCPUs (Intel Xeon).", "Our DFT code, r²SCAN DFPT Γ-point phonons, permittivity and Born charges with their ground state (60 atoms, 24 k-points, further k-points of its own for the field's response): 22 min on 16 vCPUs (Intel Xeon).", "pydefect, finite-size charge corrections, 22 runs: 2 to 10 s each on 4 vCPUs, summing to 66 s.", "Its runs, timed or not, include those on the perfect crystal, and any on an element, but not those behind its hull of competing phases."]}}